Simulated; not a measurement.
{"formula": "ZrTiRh2Bi2", "space_group": "Pm", "property": "Bader charges", "method": {"name": "r²SCAN, with Bader's analysis of the density", "program": "our DFT code", "known_error": "In our tests on over 100 crystals, our DFT code's and VASP's mean charges of an element differed by 0.01 e in the median, and by about 0.3 e at most, in perchlorates, where our DFT code's match a calculation with all the electrons."}, "notes": ["Sites are numbered by element in the order of the structure's list, and are given only where an element's atoms differ by 0.05 e or more.", "A Bader charge is not an oxidation state: in a salt it's usually smaller, and in an alloy it also counts how the atoms share the space.", "Our own script averages the atoms' charges, and gives any maximum of the density on a bond between two like atoms of a non-metal or metalloid to those atoms.", "The values leave out spin–orbit coupling."], "caution": "The crystal's structure or ground state is in some doubt; see the notes after the results.", "values": {"mean_charges_e": {"Zr": 1.61, "Ti": 1.43, "Rh": -1.3, "Bi": -0.22}, "charges_of_unlike_sites_e": {"Rh1": -1.29, "Rh2": -1.28, "Rh3": -1.33, "Rh4": -1.29, "Rh5": -1.29, "Rh6": -1.32, "Rh7": -1.3, "Rh8": -1.28, "Bi1": -0.19, "Bi2": -0.24, "Bi3": -0.14, "Bi4": -0.22, "Bi5": -0.27, "Bi6": -0.24, "Bi7": -0.29, "Bi8": -0.19}, "mean_basin_volumes_Å3": {"Zr": 15.3, "Ti": 12.0, "Rh": 22.5, "Bi": 27.0}}, "structure": {"cell": {"a": 8.937, "b": 4.473, "c": 13.409, "beta": 109.48}, "sites": [["Zr", "1a", 0, 0, 0], ["Zr", "1a", 0.248, 0, 0.4991], ["Zr", "1a", 0.4988, 0, 0.0003], ["Zr", "1b", 0.6241, 0.5, 0.749], ["Ti", "1a", 0.7486, 0, 0.4967], ["Ti", "1b", 0.1221, 0.5, 0.7465], ["Ti", "1b", 0.3751, 0.5, 0.25], ["Ti", "1b", 0.8736, 0.5, 0.2503], ["Rh", "1a", 0.1832, 0, 0.8708], ["Rh", "1a", 0.4398, 0, 0.3733], ["Rh", "1a", 0.6879, 0, 0.8745], ["Rh", "1a", 0.9315, 0, 0.3721], ["Rh", "1b", 0.0659, 0.5, 0.1294], ["Rh", "1b", 0.3064, 0.5, 0.6245], ["Rh", "1b", 0.5619, 0.5, 0.1287], ["Rh", "1b", 0.8135, 0.5, 0.6206], ["Bi", "1a", 0.1255, 0, 0.2514], ["Bi", "1a", 0.3707, 0, 0.7493], ["Bi", "1a", 0.624, 0, 0.2507], ["Bi", "1a", 0.8749, 0, 0.7445], ["Bi", "1b", 0.2484, 0.5, 0.9987], ["Bi", "1b", 0.5013, 0.5, 0.4972], ["Bi", "1b", 0.7515, 0.5, 0.0038], ["Bi", "1b", 0.9939, 0.5, 0.4959]], "relaxed_in": "r²SCAN", "starting_structure": "a calculated one from the Open Quantum Materials Database"}, "ground_state": {"method": "r²SCAN", "program": "our DFT code", "energy_above_hull_meV_per_atom": 10, "magnetic_order": "none"}, "notes_on_the_results": {"notes": ["The remaining notes are on the crystal's structure and ground state.", "Spin–orbit coupling narrows the gap in r²SCAN little, if at all. In our tests on such compounds of Pb, Bi or Po, that gap was typically 20 to 30% narrower than HSE06's, which may itself be too wide."]}, "run_times": {"this_property": ["Our DFT code, r²SCAN single point with Bader charges (24 atoms, 72 k-points): 64 s on 16 vCPUs (AMD EPYC)."]}}